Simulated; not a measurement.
{"formula": "C14H12CdO8S", "space_group": "P2/c", "property": "band gap under pressure", "method": {"name": "r²SCAN+rVV10, from cells of slightly less and more volume with the shape and atoms relaxed, at 0 K", "program": "dft", "known_error": "In our tests of r²SCAN on nine mostly stiff crystals without moments, the gap's dE/d ln V was on average 1.0 eV from the measured one and its dE/dP 7 meV per GPa, though a soft crystal's error per GPa can be many times that."}, "notes": ["Its molecules, chains or layers are only weakly bound to one another, so the modulus, and any slope per GPa, is rough.", "The remaining notes are on the crystal's structure and ground state.", "The gap in r²SCAN+rVV10 is typically 20 to 30% too narrow, by our tests."], "structure": {"cell": {"a": 12.957, "b": 5.191, "c": 12.046, "beta": 116.84}, "sites": [["Cd", "2e", 0, 0.0338, 0.25], ["H", "4g", 0.0828, 0.2565, 0.5983], ["H", "4g", 0.1151, 0.4078, 0.7263], ["H", "4g", 0.1329, 0.3171, 0.1008], ["H", "4g", 0.2808, 0.0048, 0.2373], ["H", "4g", 0.3386, 0.48, 0.9123], ["H", "4g", 0.486, 0.1703, 0.0474], ["C", "4g", 0.1451, 0.3767, 0.423], ["C", "4g", 0.2115, 0.2888, 0.0917], ["C", "4g", 0.2287, 0.4241, 0.0013], ["C", "4g", 0.2933, 0.1118, 0.1671], ["C", "4g", 0.3264, 0.3768, 0.9835], ["C", "4g", 0.3913, 0.0716, 0.1499], ["C", "4g", 0.4086, 0.2015, 0.0587], ["O", "4g", 0.0863, 0.2446, 0.682], ["O", "4g", 0.0778, 0.2643, 0.4567], ["O", "4g", 0.1447, 0.3223, 0.3194], ["O", "4g", 0.4539, 0.2813, 0.8216], ["S", "2f", 0.5, 0.8574, 0.25]], "relaxed_in": "r²SCAN+rVV10", "starting_structure": "a measured one from the Crystallography Open Database"}, "values": {"gap_slope_with_pressure_meV_per_GPa": -67.4, "gap_slope_with_log_volume_eV": 1.19, "least_direct_gap_slope_with_log_volume_eV": 1.37, "hydrostatic_bulk_modulus_GPa": 17.7}, "ground_state": {"method": "r²SCAN+rVV10", "program": "dft", "energy_above_hull_meV_per_atom": 198, "band_gap_eV": 3.63, "magnetic_order": "none"}, "notes_on_the_results": {"notes": ["With 2% less and more volume (steps of 0.02 in ln V), and the shape and atoms relaxed, the pressure changes by +0.38 and −0.33 GPa, which is a bulk modulus of 17.7 GPa. Each 1% of volume changes a by 0.27%, b by 0.37% and c by 0.21%, and the angles too.", "The r²SCAN+rVV10 gap changes by −25 meV when squeezed and by +23 meV when stretched, so dE/d ln V is 1.19 eV and dE/dP is −67.4 meV per GPa.", "The least direct gap changes by −28 meV when squeezed and by +26 meV when stretched, so its dE/d ln V is 1.37 eV and its dE/dP is −77.5 meV per GPa.", "The remaining notes are on the crystal's structure and ground state.", "Its volume ends 6% smaller than in the measured structure from which it began. The calculation leaves out thermal and zero-point expansion."]}, "run_times": {"this_property": ["r²SCAN+rVV10 relaxation in a fixed cell, 9 runs (72 atoms, 63 k-points): from 40 s (1 step) to 2.8 min (4 steps) on 16 vCPUs, summing to 15 min.", "r²SCAN+rVV10 single point with band energies, 3 runs (72 atoms, 16 k-points, bands at 27 k-points): 25 to 43 s each on 16 vCPUs (Intel Xeon), summing to 1.7 min.", "Together these used 4.4 vCPU-hours."]}}